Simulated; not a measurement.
{"formula": "Rb2O", "space_group": "Fm-3m", "property": "orbital make-up of the electronic states", "method": {"name": "r²SCAN+rVV10, with Löwdin's projections of the states", "program": "our DFT code", "known_error": "In our tests on 61 crystals, our DFT code and VASP agreed within 0.05 eV on a centre and 1 point on a share nine times in ten, but another choice of orbitals often changes a share by 10 to 60% of itself, and typically moves a centre by 0.1 eV, or by 0.3 for an early metal's d and 0.7 for a metal's p."}, "notes": ["Our DFT code projects the states on free atoms' orbitals, made orthogonal by Löwdin's method, and our own script averages over energy, so counts and shares are approximate.", "A shell's centre is the mean energy of the middle 80% of its filled states, over all its element's atoms, and its marks are the means around their 10% and 90% points. Its count includes its share of the bonds, so a formally empty shell has one too.", "What a shell has below the lowest energy that is counted, as in the 2s bands of N, O and F, is left out, so its count can be short.", "Energies are from the valence-band top, and states are counted down to −12 eV, or −17 for Rb 4p. A shell may have gaps between its marks, so its centre is a mean and needn't be a level. Weight in a distant band can pull a mark far out, and the centre too.", "The shares of the highest filled and the lowest empty state are means over any states that are degenerate with them. Those within 0.3 eV can differ, since a flatter band nearby can outweigh that state.", "These states are calculated without spin–orbit coupling, which would split Rb 4p.", "The remaining notes are on the crystal's structure and ground state.", "The gap in r²SCAN+rVV10 is typically 20 to 30% too narrow, by our tests."], "caution": "Some of these results are doubtful; see the notes after them.", "values": {"filled_shells": {"Rb 4p": {"electrons_per_atom": 6.0, "centre_eV": -11.06, "lower_mark_eV": -11.8, "upper_mark_eV": -10.4}, "O 2p": {"electrons_per_atom": 5.4, "centre_eV": -0.32, "lower_mark_eV": -0.7, "upper_mark_eV": -0.1}}, "shares_within_0.3_eV_of_the_valence_band_top_percent": {"O 2p": 92, "the rest": 8}, "shares_within_0.3_eV_of_the_conduction_band_bottom_percent": {"O 2p": 3, "the rest": 97}, "shares_of_the_highest_filled_state_percent": {"O 2p": 95, "the rest": 5}, "shares_of_the_lowest_empty_state_percent": {"the rest": 100}}, "structure": {"cell": {"a": 6.691}, "sites": [["Rb", "8c", 0.25, 0.25, 0.25], ["O", "4a", 0, 0, 0]], "relaxed_in": "r²SCAN+rVV10", "starting_structure": "a measured one from the Crystallography Open Database"}, "ground_state": {"method": "r²SCAN+rVV10", "program": "our DFT code", "energy_above_hull_meV_per_atom": 0, "magnetic_order": "none"}, "notes_on_the_results": {"notes": ["The highest energy at which Rb 4p holds most of the states is −10.13 eV, and the next band begins 9.25 eV above that.", "The rest of the states lies in shells that aren't named, such as most elements' outer s, or in no orbital, as between the atoms. At the conduction-band bottom it is so large that the named shells are a poor description. Most metals' empty p shells aren't projected on, so their neighbours' counts and shares take in part of that weight."]}, "run_times": {"this_property": ["Our DFT code, r²SCAN+rVV10 single point with density of states (3 atoms, 7×7×7 k-mesh, 14×14×14 k-mesh for the density of states): 7 s on 4 vCPUs (AMD EPYC)."]}}